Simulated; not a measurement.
{"formula": "Ag6Au5Ga", "space_group": "C2/m", "property": "Mössbauer parameters", "of": {"nucleus": "197Au"}, "method": {"name": "r²SCAN", "program": "dft", "known_error": "Those of linear gold(I) were 11 to 38% too small, and those of square-planar gold(III) up to 1.9 mm/s off, most of all where the measured one is near zero."}, "notes": ["Spin–orbit coupling is left out, which can move the gradients at and beside Au. In our tests it moved some heavy elements' by next to nothing, and Bi's in Bi₂Se₃ by over half."], "caution": "Some of these results are doubtful; see the notes after them.", "values": {"sites": {"Au1": {"isomer_shift_mm_per_s": null, "quadrupole_splitting_mm_per_s": 0.84, "Vzz_1e21_V_per_m2": 7.89, "asymmetry": 0.13, "Vzz_axis": "at 37° to its shortest bond (to Ag)"}, "Au2": {"isomer_shift_mm_per_s": null, "quadrupole_splitting_mm_per_s": -0.77, "Vzz_1e21_V_per_m2": -7.07, "asymmetry": 0.41, "Vzz_axis": "along b (towards a neighbouring Au)"}, "Au3": {"isomer_shift_mm_per_s": null, "quadrupole_splitting_mm_per_s": -0.79, "Vzz_1e21_V_per_m2": -7.28, "asymmetry": 0.37, "Vzz_axis": "along c"}}}, "structure": {"cell": {"a": 9.644, "b": 8.648, "c": 5.029, "beta": 99.5}, "sites": [["Ag", "4i", 0.2496, 0, 0.742], ["Ag", "8j", 0.2492, 0.3349, 0.7516], ["Au", "2a", 0, 0, 0], ["Au", "4g", 0, 0.3361, 0], ["Au", "4h", 0, 0.1715, 0.5], ["Ga", "2d", 0, 0.5, 0.5]], "relaxed_in": "r²SCAN", "starting_structure": "a calculated one from the Alexandria database"}, "ground_state": {"method": "r²SCAN", "program": "dft", "energy_above_hull_meV_per_atom": 43, "magnetic_order": "none"}, "notes_on_the_results": {"notes": ["The parameters are for atoms at rest. Velocities are for the γ ray of 77.3 keV. The splitting has the sign of eQVzz, for the ground level's tabulated quadrupole moment Q of +547 mb (Stone, IAEA, INDC(NDS)-0833, 2021). A site's number counts its element's sites in the structure's order.", "At Au1 the isomer shift comes out as 0.00 mm/s.", "At Au1, a coarser mesh of k-points changes the quadrupole splitting by 0.05 mm/s.", "At Au2 the isomer shift comes out as +0.59 mm/s.", "At Au2, a coarser mesh of k-points changes the quadrupole splitting by 0.06 mm/s.", "At Au3 the isomer shift comes out as +0.40 mm/s.", "At Au3, a coarser mesh of k-points changes the quadrupole splitting by 0.05 mm/s.", "By Löwdin's projections in the DFT code, Au1's d orbitals hold 9.78 electrons, and dxy + dx²−y² − (dxz + dyz)/2 − dz² is −0.01, with z along the axis of Vzz; Au2's d orbitals hold 9.75 electrons, and dxy + dx²−y² − (dxz + dyz)/2 − dz² is 0.00, with z along the axis of Vzz; Au3's d orbitals hold 9.77 electrons, and dxy + dx²−y² − (dxz + dyz)/2 − dz² is −0.01, with z along the axis of Vzz. These counts move charge from anions to cations, so they compare only between sites with like neighbours, and to about 0.03 electron. A positive imbalance makes Vzz more positive, but uneven p orbitals, which aren't counted, often outweigh it.", "The isomer shift is against a source in Pt, from the density at the nucleus by a straight line that is fitted to the measured shifts of 12 sites. It misses those by nearly a fifth of their range, so the shift isn't given as a value."]}, "run_times": {"this_property": ["r²SCAN single point with electric field gradients (12 atoms, 1,008 k-points): 44 s on 16 vCPUs (Intel Xeon).", "r²SCAN single point with electric field gradients on a coarser k-mesh as a check (12 atoms, 432 k-points): 49 s on 4 vCPUs (Intel Xeon).", "r²SCAN single point (12 atoms, 500 k-points): 42 s on 16 vCPUs (Intel Xeon).", "Together these used 26 vCPU-minutes."]}}